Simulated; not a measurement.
{"formula": "LaVSi", "space_group": "P4/nmm", "property": "magnetic moments under pressure", "method": {"name": "r²SCAN, from cells of slightly less and more volume with the shape and atoms relaxed, at 0 K", "program": "dft", "known_error": "In our tests of r²SCAN on three strongly magnetic metals, the net moment's fall with pressure was within 12% of the measured one in two of them, but three times too small in YFe₂, and in 29 crystals whose d ln m/d ln V was 1 or more, another meta-GGA found no magnetic order in half, and typically differed by a factor of two in the rest."}, "caution": "The crystal's structure or ground state is in some doubt; see the notes after the results.", "values": {"log_moment_slope_with_log_volume": 1.89, "hydrostatic_bulk_modulus_GPa": 47.9}, "structure": {"origin_choice": 2, "cell": {"a": 3.926, "c": 8.496}, "sites": [["La", "2c", 0.25, 0.25, 0.3381], ["V", "2a", 0.75, 0.25, 0], ["Si", "2c", 0.25, 0.25, 0.8134]], "relaxed_in": "r²SCAN", "starting_structure": "a guess, made by putting other elements into a known structure and scaling its cell"}, "ground_state": {"method": "r²SCAN", "program": "dft", "energy_above_hull_meV_per_atom": 124, "magnetic_order": "antiferromagnetic", "kind_of_order_is_decided_in_this_method": false}, "notes_on_the_results": {"notes": ["With 2% less and more volume (steps of 0.02 in ln V), and the shape and atoms relaxed, in the same magnetic order, the pressure changes by +1.04 and −0.87 GPa, which is a bulk modulus of 47.9 GPa. Each 1% of volume changes a by 0.13% and c by 0.75%.", "The integral of the spin density's size, which is 0.21 μB per atom, changes by −4.05% when squeezed and by +3.51% when stretched, so d ln m/d ln V is 1.89.", "The remaining notes are on the crystal's structure and ground state.", "The magnetic order is undecided, since the lowest states are too close to rank with confidence. DFT often gives a metal weak moments that the real one lacks, so this one's may not be real.", "In its magnetic order, a distortion strains the crystal by up to 0.2%, which is averaged out in the structure that is given."]}, "run_times": {"this_property": ["r²SCAN relaxation in a fixed cell, 16 runs (12 atoms, 336 k-points, spin-polarised): from 30 s (3 steps) to 2.2 min (4 steps) on 16 vCPUs, summing to 19 min."]}}